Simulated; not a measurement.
{"formula": "Y3Cu4Al2", "space_group": "C2/m", "property": "Bader charges", "method": {"name": "r²SCAN, with Bader's analysis of the density", "program": "our DFT code", "known_error": "In our tests on over 100 crystals, our DFT code's and VASP's mean charges of an element differed by 0.01 e in the median, and by about 0.3 e at most, in perchlorates, where our DFT code's match a calculation with all the electrons."}, "notes": ["Sites are numbered by element in the order of the structure's list, and are given only where an element's atoms differ by 0.05 e or more.", "A Bader charge is not an oxidation state: in a salt it's usually smaller, and in an alloy it also counts how the atoms share the space.", "Our own script averages the atoms' charges, and gives any maximum of the density on a bond between two like atoms of a non-metal or metalloid to those atoms.", "Electrons between the atoms, as in an electride, count as an atom's unless the density has a maximum there."], "values": {"mean_charges_e": {"Y": 1.64, "Cu": -1.47, "Al": 0.49}, "charges_of_unlike_sites_e": {"Y1": 1.72, "Y2": 1.6, "Cu1": -1.65, "Cu2": -1.29}, "mean_basin_volumes_Å3": {"Y": 16.1, "Cu": 22.9, "Al": 15.7}}, "structure": {"cell": {"a": 10.638, "b": 4.277, "c": 8.201, "beta": 113.36}, "sites": [["Y", "2a", 0, 0, 0], ["Y", "4i", 0.3637, 0, 0.303], ["Cu", "4i", 0.0848, 0, 0.4189], ["Cu", "4i", 0.2722, 0, 0.9311], ["Al", "4i", 0.3347, 0, 0.6637]], "relaxed_in": "r²SCAN", "starting_structure": "a calculated one from the Alexandria database"}, "ground_state": {"method": "r²SCAN", "program": "our DFT code", "energy_above_hull_meV_per_atom": 38, "magnetic_order": "none"}, "run_times": {"this_property": ["Our DFT code, r²SCAN single point with Bader charges (9 atoms, 525 k-points): 15 s on 16 vCPUs (AMD EPYC)."]}}